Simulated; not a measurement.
{"formula": "RhPtZnIn", "space_group": "Pmmm", "property": "plasma frequency and Fermi velocity", "method": {"name": "r²SCAN", "program": "The DFT code and BoltzTraP2 26.3.1", "known_error": "In our tests on 28 metals, its plasma frequencies missed the measured ones by 13% in the median and were mostly too high, most of all in the magnets Fe and FeSn, at 1.7 and 2.6 times the measured."}, "notes": ["BoltzTraP2 interpolated the bands from 3589 irreducible k-points. The sums over the Fermi surface are at 300 K, without spin–orbit coupling. The plasma frequency is Drude's, unscreened. All electrons are taken to have one mean free path λ, which isn't calculated. Correlations that make electrons heavier are left out."], "structure": {"cell": {"a": 3.506, "b": 4.159, "c": 4.229}, "sites": [["Rh", "1a", 0, 0, 0], ["Pt", "1g", 0, 0.5, 0.5], ["Zn", "1d", 0.5, 0, 0.5], ["In", "1f", 0.5, 0.5, 0]], "relaxed_in": "r²SCAN", "starting_structure": "a calculated one from the Alexandria database"}, "values": {"plasma_frequency_eV": 5.1, "rms_fermi_velocity_1e5_m_per_s": 7.87, "resistivity_times_mean_free_path_1e-16_ohm_m2": 16.0, "lowest_plasma_frequency_eV": 4.3, "highest_plasma_frequency_eV": 6.33, "resistivity_times_mean_free_path_along_best_axis_1e-16_ohm_m2": 10.7, "resistivity_times_mean_free_path_along_worst_axis_1e-16_ohm_m2": 22.3}, "ground_state": {"method": "r²SCAN", "program": "dft", "energy_above_hull_meV_per_atom": 39, "magnetic_order": "none"}, "notes_on_the_results": {"notes": ["The plasma frequency is 6.33 eV along a, 4.41 along c and 4.30 along b, with a root mean square of 5.10. On their own k-mesh, these sums have 0.25 states per eV and atom at the Fermi level.", "The resistivity times λ is 10.7 × 10⁻¹⁶ Ω m² along a, 20.6 along c and 22.3 along b, with a harmonic mean of 16.0."]}, "run_times": {"this_property": ["r²SCAN single point with band energies, 5 runs (4 atoms, 686 k-points): from 12 s to 21 s (both of those: bands at 320 k-points) on 4 vCPUs (AMD EPYC), summing to 74 s.", "r²SCAN single point with band energies, 3 runs (4 atoms, 686 k-points): from 9 s (bands at 1,344 k-points) to 13 s (bands at 1,794 k-points) on 16 vCPUs (AMD EPYC), summing to 32 s.", "BoltzTraP2, band interpolation and Boltzmann transport, 3 runs (4 atoms, 4 bands): from 10 s (205 irreducible k-points) to 19 s (1,344 irreducible k-points) on 4 vCPUs (AMD EPYC), summing to 42 s.", "BoltzTraP2, band interpolation and Boltzmann transport (4 atoms, 4 bands, 3,589 irreducible k-points): 1.8 min on 32 vCPUs (AMD EPYC).", "Together these used 72 vCPU-minutes."]}}